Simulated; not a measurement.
{"property": "cleavage", "host": "CoSi2", "host_structure": "fluorite-type", "plane": "(3 1 0)", "series": ["The cleavage of fluorite-type CoSi2", "The cleavage of fluorite-type crystals on (3 1 0)"], "definition": "The work of separation is the energy to part the crystal at a cut, per unit area, and so is the sum of the two new faces' energies. The rigid one moves the two sides apart with no atom relaxed, and the traction is its slope with the opening. The cut is the one with the lowest relaxed work that was found in the plane's own cell, and the lowest work also counts any wider cell that was searched. Griffith's toughness is the stress intensity at which a sharp mode-I crack on this plane releases the lowest work, by anisotropic elasticity in plane strain. It is given as a range over the directions of the crack's front. It leaves out lattice trapping and plastic flow, so a ductile metal's real toughness is far higher. The z axis is the plane's normal, so a slab's upper face is (3 1 0).", "method": "r²SCAN in VASP 6.6.1 (a patched build), on 57 atoms that are 16.0 Å thick, in a cell of 5.31 × 8.40 Å, with about 12.5 Å of vacuum once they're apart. The learned potential PET-MAD ranked 3 cuts of the plane's own cell, and searched the lowest for other forms, in 148 relaxations from shakes and bursts of heat. No wider cell was searched. r²SCAN then relaxed the starts that are listed, and every value and structure here is DFT's. No atom was added or removed, and a reconstruction of a longer period would be missed. Proposed forms in which a layer peels off were left out, since in a metastable crystal they begin another phase. So were clean faces on which the search's heat or hard shakes had put an atom on another element's site, or sunk one metal below another, which takes diffusion. The slab's middle, with 12 of its atoms, was held as in the crystal. The rest was relaxed on 18 k-points, and the energy is on 48 k-points, with Methfessel–Paxton smearing of 0.2 eV and, where its faces differ, a dipole correction. A relaxation had that only if the slab has a gap and its two vacuum levels differ by over 1 eV. The closed cell has the same points in the plane, and its cut was opened by lengthening its third vector, with fewer points along that as it opens, which can move the curve's tail by up to 3% of the work. All values are from plane waves to 600 eV and the PAW datasets Co_sv_GW and Si. Stresses were corrected for the basis's Pulay stress. Moments, parallel on each face, were tried on any d elements among the atoms that lose bonds. A magnetic state is given if it's over 4 meV lower, so where moments are just setting in, a traction can be too high by a few per cent of the peak. PBEsol, RPBE and r²SCAN+rVV10 repeated the key energies, and the traction at r²SCAN's peak, as single points on its structures, strained to their own lattices, but for r²SCAN+rVV10, which is on r²SCAN's. The other functionals had the starting moments of r²SCAN's magnetic states, and tried no others. Bader's charges are from critic2. Neighbours are listed out to 2.81 Å, or to 1.22 times the nearest one's distance if that is more, and gaps are those on the k-mesh. There is no spin–orbit coupling, zero-point motion or temperature.", "known_errors": "The main method missed its check against published measurements, most of them taken from abstracts or at second hand: Griffith's toughness was off by 64% (1.3 MPa√m) at the median of 12 measured planes of metallic crystals, and too low in 9, as plastic flow adds to the real one, and the order was right in 60% of the pairs whose measurements differ by over 30%. The plane of lowest toughness was one that is seen to cleave most readily in 36 of 47 crystals. In a sample of planes, a finer k-mesh or a thicker slab moved the work by under 1%, but by 3% where a face reconstructs deeply. Single points in a second code, our DFT code, on the same structures gave most works within 2%, and all within about 4%. With dispersion a slab still attracts its images: twice the vacuum raised such functionals' works by up to 0.013 J/m², which is 3% of a layered crystal's. A harder search of the wider cells was then added wherever a wider form competes, except in metallic elements, but such a plane may have a still lower one. The traction is that of the cut of the lowest rigid work, and on the learned potential another cut's peak is over 10% lower in 4% of planes.", "doubts": ["Some of these results are doubtful; see the notes after them."], "rigid_work_of_separation_J_per_m2": {"r2SCAN": 4.99, "PBEsol": 5.09, "RPBE": 4.03, "r2SCAN+rVV10": 5.51}, "relaxed_work_of_separation_J_per_m2": {"r2SCAN": 4.36, "PBEsol": 4.41, "RPBE": 3.53, "r2SCAN+rVV10": 4.83}, "agreement_on_the_lowest_work": "The methods span 1.3 J/m², or 30% of their mean size.", "peak_traction_GPa": {"r2SCAN": 31.1, "PBEsol": 31.0, "RPBE": 25.9, "r2SCAN+rVV10": 32.1}, "agreement_on_the_traction": "The methods span 6.2 GPa, or 21% of their mean size.", "opening_at_the_peak_r2SCAN_ang": 0.6, "Griffith_toughness_r2SCAN_MPa_sqrt_m": [0.97, 1.01], "stiffness_along_the_normal_r2SCAN_GPa": 286, "cut": {"bonds_broken_in_the_cell": "12 Co–Si of 2.30 Å, 8 Si–Si of 2.66 Å", "outermost_atoms": "2 Si on the upper face and 1 Co on the lower", "shape": "it shares one atomic plane's atoms between the sides", "bonds_broken_per_nm2": 44.8, "rigid_work_per_broken_bond_r2SCAN_eV": 0.7}, "perfect_crystal_r2SCAN": {"space_group": "Fm-3m (225)", "conventional_cell_to_which_the_indices_refer": {"a_ang": 5.313}, "atoms": [{"element": "Co", "neighbours_ang": "8 Si at 2.300", "bader_charge_e": -1.21}, {"element": "Si", "neighbours_ang": "4 Co at 2.300, 6 Si at 2.656", "bader_charge_e": 0.6}]}, "rigid_opening_r2SCAN": {"columns": ["opening_ang", "energy_J_per_m2", "traction_GPa", "largest_moment_muB"], "rows": ["0 | 0.0 | 0.09 | –", "0.15 | 0.139 | 17.3 | –", "0.3 | 0.476 | 26.7 | –", "0.45 | 0.91 | 30.4 | –", "0.6 | 1.375 | 31.1 | –", "0.8 | 1.982 | 29.3 | –", "1.05 | 2.662 | 25.5 | –", "1.4 | 3.446 | 19.4 | –", "1.9 | 4.18 | 10.5 | 0.66", "2.6 | 4.659 | 4.28 | 0.86", "3.6 | 4.894 | 1.25 | 0.94", "apart | 4.991 | – | 0.94"]}, "starts_on_the_coarser_mesh_r2SCAN": [{"start": "the potential's lowest", "cut": {"bonds_broken_in_the_cell": "12 Co–Si of 2.30 Å, 10 Si–Si of 2.66 Å", "outermost_atoms": "1 Si on the upper face and 1 Co + 1 Si on the lower", "shape": "it shares one atomic plane's atoms between the sides"}, "work_J_per_m2": 4.82, "ended": "with atoms on other sites"}, {"start": "the rigid cut", "work_J_per_m2": 4.78}, {"start": "the rigid cut", "cut": {"bonds_broken_in_the_cell": "12 Co–Si of 2.30 Å, 8 Si–Si of 2.66 Å", "outermost_atoms": "1 Co + 2 Si on both faces", "gap_between_its_atomic_planes_ang": 0.84}, "work_J_per_m2": 4.78}, {"start": "the rigid cut", "cut": {"bonds_broken_in_the_cell": "12 Co–Si of 2.30 Å, 10 Si–Si of 2.66 Å", "outermost_atoms": "1 Si on the upper face and 1 Co + 1 Si on the lower", "shape": "it shares one atomic plane's atoms between the sides"}, "work_J_per_m2": 4.9}, {"start": "the potential's lowest", "work_J_per_m2": 4.39}, {"start": "another start's end, with its atoms renumbered", "cut": {"bonds_broken_in_the_cell": "12 Co–Si of 2.30 Å, 10 Si–Si of 2.66 Å", "outermost_atoms": "1 Si on the upper face and 1 Co + 1 Si on the lower", "shape": "it shares one atomic plane's atoms between the sides"}, "work_J_per_m2": 4.82}, {"start": "a trial of moments", "work_J_per_m2": 4.36, "ended": "as the one given"}, {"start": "a shake of the best", "work_J_per_m2": 4.36}], "relaxed_slab_r2SCAN": {"work_function_eV": {"upper_face": 4.91, "lower_face": 5.06}, "moment_muB_per_cell": 1.82, "outermost_atoms_of_the_upper_face": [{"element": "Si", "depth_ang": 0.0, "moved_outwards_ang": -0.16, "moved_sideways_ang": 0.12, "neighbours_ang": "1 Co at 2.291, 1 Si at 2.391, 1 Co at 2.393, 1 Si at 2.410, 1 Si at 2.567", "bader_charge_e": 0.21, "moment_muB": 0.0}, {"element": "Co", "depth_ang": 0.62, "moved_outwards_ang": 0.07, "moved_sideways_ang": 0.03, "neighbours_ang": "2 Si at 2.249, 2 Si at 2.291, 2 Si at 2.313", "bader_charge_e": -0.76, "moment_muB": 0.0}, {"element": "Si", "depth_ang": 0.72, "moved_outwards_ang": -0.03, "moved_sideways_ang": 0.26, "neighbours_ang": "1 Co at 2.288, 1 Co at 2.363, 2 Si at 2.389, 1 Si at 2.572", "bader_charge_e": 0.18, "moment_muB": 0.0}, {"element": "Si", "depth_ang": 1.45, "moved_outwards_ang": 0.08, "moved_sideways_ang": 0.09, "neighbours_ang": "1 Co at 2.289, 1 Co at 2.313, 1 Co at 2.326, 1 Si at 2.518, 1 Si at 2.531, 1 Si at 2.677, 1 Si at 2.782", "bader_charge_e": 0.35, "moment_muB": 0.0}, {"element": "Co", "depth_ang": 1.96, "moved_outwards_ang": -0.43, "moved_sideways_ang": 0.16, "neighbours_ang": "4 Si at 2.206, 2 Si at 2.363, 2 Si at 2.393", "bader_charge_e": -1.14, "moment_muB": 0.0}], "outermost_atoms_of_the_lower_face": [{"element": "Si", "depth_ang": 0.0, "moved_outwards_ang": 0.1, "moved_sideways_ang": 0.1, "neighbours_ang": "1 Co at 2.322, 1 Si at 2.386, 1 Co at 2.405, 1 Co at 2.426, 1 Co at 2.455, 1 Si at 2.626, 1 Si at 2.687", "bader_charge_e": 0.17, "moment_muB": 0.0}, {"element": "Si", "depth_ang": 0.73, "moved_outwards_ang": 0.21, "moved_sideways_ang": 0.2, "neighbours_ang": "1 Co at 2.335, 1 Co at 2.376, 1 Si at 2.386, 1 Si at 2.400, 1 Co at 2.441, 1 Si at 2.837", "bader_charge_e": 0.21, "moment_muB": -0.01}, {"element": "Co", "depth_ang": 0.92, "moved_outwards_ang": 0.02, "moved_sideways_ang": 0.13, "neighbours_ang": "4 Si at 2.317, 2 Si at 2.330, 1 Co at 2.571, 2 Co at 2.660", "bader_charge_e": -0.64, "moment_muB": 0.53}, {"element": "Co", "depth_ang": 0.94, "moved_outwards_ang": -0.84, "moved_sideways_ang": 2.52, "neighbours_ang": "2 Si at 2.293, 2 Si at 2.351, 2 Si at 2.405, 1 Co at 2.600, 1 Co at 2.622, 2 Co at 2.660", "bader_charge_e": -0.26, "moment_muB": 0.76}, {"element": "Si", "depth_ang": 1.67, "moved_outwards_ang": 0.11, "moved_sideways_ang": 0.06, "neighbours_ang": "1 Co at 2.256, 1 Co at 2.293, 2 Co at 2.331, 1 Si at 2.541, 1 Si at 2.647, 1 Si at 2.701, 1 Si at 2.771", "bader_charge_e": 0.44, "moment_muB": -0.02}], "structure": {"cell_ang": [[5.313, 0.0, 0.0], [0.0, 8.4, 0.0], [0.0, 0.0, 28.5]], "atoms_ang": ["Co 2.656 1.657 8.916", "Si -1.313 0.944 6.989", "Si -14.626 -7.457 6.989", "Co 5.312 7.561 7.928", "Si 1.200 3.211 7.722", "Si -11.826 -5.189 7.722", "Co 7.968 7.691 7.912", "Si 3.926 5.885 8.654", "Si -9.240 -2.516 8.654", "Co 10.625 9.958 8.935", "Si 6.651 8.312 9.709", "Si -6.652 -0.088 9.709", "Co 13.281 12.534 9.296", "Si 9.340 10.970 10.509", "Si -4.029 2.570 10.509", "Co 15.938 15.028 10.378", "Si 12.002 13.424 11.215", "Si -1.377 5.024 11.215", "Co 18.594 17.656 11.309", "Si 14.626 15.944 12.132", "Si 1.311 7.544 12.132", "Co 21.250 20.215 12.124", "Si 17.266 18.480 12.970", "Si 3.984 10.080 12.970", "Co 23.907 22.680 12.970", "Si 19.922 21.000 13.810", "Si 6.640 12.600 13.810", "Co 26.563 25.201 13.810", "Si 22.579 23.521 14.650", "Si 9.297 15.120 14.650", "Co 29.219 27.721 14.650", "Si 25.235 26.041 15.490", "Si 11.953 17.640 15.490", "Co 31.876 30.241 15.490", "Si 27.891 28.556 16.302", "Si 14.610 20.156 16.302", "Co 34.532 32.789 16.361", "Si 30.537 31.084 17.139", "Si 17.276 22.684 17.139", "Co 37.189 35.276 17.212", "Si 33.239 33.599 18.085", "Si 19.887 25.199 18.085", "Co 39.845 37.785 18.008", "Si 35.759 36.016 18.827", "Si 22.680 27.616 18.827", "Co 42.501 40.326 18.812", "Si 38.609 38.759 19.686", "Si 25.143 30.359 19.686", "Co 45.158 42.801 19.967", "Si 41.236 41.099 20.604", "Si 27.829 32.699 20.604", "Co 47.814 45.523 20.093", "Si 43.695 43.905 21.336", "Si 30.683 35.505 21.336", "Co 50.470 47.848 21.434", "Si 46.609 46.186 22.052", "Si 33.081 37.786 22.052"]}}, "notes_on_the_results": {"doubts": ["From either of two starts, a single point for PBEsol's value kept under half the moments of the state that it repeats, so it may be another magnetic state's.", "From either of two starts, a single point for RPBE's value kept under half the moments of the state that it repeats, so it may be another magnetic state's.", "The clean slab's relaxation reaches its held middle, whose bonds changed by up to 2.7% and whose forces reach 0.8 eV/Å. So a thicker slab may give a lower work.", "r²SCAN gave the host's atoms at the faces moments of up to 0.94 μB, though the crystal isn't a magnet. It tends to overstate metals' magnetism."]}, "run_times": ["r²SCAN relaxation of the crystal, in VASP (3 atoms): 308 s on 16 vCPUs (AMD EPYC).", "a search of cuts and their faces on the learned potential PET-MAD (57 atoms): 1,253 s on 16 vCPUs (Intel Xeon).", "r²SCAN relaxation of a slab, in VASP, 16 runs (57 atoms): 6,063 to 21,488 s each on 32 vCPUs (AMD EPYC, Intel Xeon).", "r²SCAN relaxation of a slab, from a shake, in VASP (57 atoms): 12,030 s on 32 vCPUs (Intel Xeon).", "r²SCAN single point of a slab, in VASP, 5 runs (57 atoms): 1,012 to 11,437 s each on 32 vCPUs (AMD EPYC, Intel Xeon).", "r²SCAN single point of the closed cell, in VASP (57 atoms): 2,508 s on 32 vCPUs (Intel Xeon).", "r²SCAN single point of a partly opened cut, in VASP, 10 runs (57 atoms): 4,833 to 21,247 s each on 32 vCPUs (AMD EPYC, Intel Xeon).", "PBEsol relaxation of the crystal, in VASP (3 atoms): 21 s on 16 vCPUs (AMD EPYC).", "PBEsol single point of the closed cell, in VASP (57 atoms): 2,172 s on 32 vCPUs (Intel Xeon).", "PBEsol single point of a slab, in VASP, 4 runs (57 atoms): 8,787 to 13,099 s each on 32 vCPUs (AMD EPYC, Intel Xeon).", "PBEsol single point of a partly opened cut, in VASP (57 atoms): 3,805 s on 32 vCPUs (Intel Xeon).", "RPBE relaxation of the crystal, in VASP (3 atoms): 29 s on 16 vCPUs (AMD EPYC).", "RPBE single point of the closed cell, in VASP (57 atoms): 2,421 s on 32 vCPUs (Intel Xeon).", "RPBE single point of a slab, in VASP, 4 runs (57 atoms): 7,100 to 19,169 s each on 32 vCPUs (AMD EPYC, Intel Xeon).", "RPBE single point of a partly opened cut, in VASP (57 atoms): 4,851 s on 32 vCPUs (AMD EPYC).", "r²SCAN+rVV10 single point of the closed cell, in VASP (57 atoms): 3,580 s on 32 vCPUs (AMD EPYC).", "r²SCAN+rVV10 single point of a slab, in VASP, 2 runs (57 atoms): 11,130 to 14,318 s each on 32 vCPUs (Intel Xeon).", "r²SCAN+rVV10 single point of a partly opened cut, in VASP (57 atoms): 4,347 s on 32 vCPUs (Intel Xeon).", "r²SCAN phonons and stiffness of the unstrained crystal, in VASP (24 atoms): 2,444 s on 32 vCPUs (AMD EPYC)."]}